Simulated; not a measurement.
{"formula": "MgCrF5", "space_group": "P2_12_12_1", "property": "band gap", "method": {"name": "HSE06, without phonons or spin–orbit coupling", "program": "dft", "known_error": "In our tests on 44 magnetic insulators of 3d metals, HSE06 missed the measured gap, mostly an edge of absorption, by 0.7 eV on average, and was usually too wide."}, "notes": ["Excitations within a partly filled d shell can absorb light far below this gap.", "The remaining notes are on the crystal's structure and ground state.", "r²SCAN+U can choose the wrong magnetic order, or give one to a crystal that really has none."], "caution": "The crystal's structure or ground state is in some doubt; see the notes after the results.", "values": {"band_gap_eV": 5.35, "gap_type": "direct", "valence_top_at": "Γ", "conduction_bottom_at": "Γ", "least_direct_gap_eV": 5.35, "sizes_of_the_largest_moments_within_atomic_spheres_μB": {"Cr": 2.38}}, "structure": {"cell": {"a": 4.754, "b": 5.442, "c": 12.291}, "sites": [["Mg", "4a", 0.2451, 0.1604, 0.1128], ["Cr", "4a", 0.2414, 0.8487, 0.8974], ["F", "4a", 0.071, 0.5511, 0.8631], ["F", "4a", 0.0717, 0.8438, 0.0471], ["F", "4a", 0.0716, 0.5326, 0.6405], ["F", "4a", 0.0868, 0.8482, 0.4516], ["F", "4a", 0.1008, 0.1216, 0.2592]], "relaxed_in": "r²SCAN+U (U = 1 eV on Cr)", "starting_structure": "a guess, made by putting other elements into another crystal's structure, and relaxing or resizing it with learned potentials"}, "ground_state": {"method": "r²SCAN+U", "program": "dft", "energy_above_hull_meV_per_atom": 43, "band_gap_eV": 3.6, "magnetic_order": "ferromagnetic", "kind_of_order_is_decided_in_this_method": false}, "notes_on_the_results": {"notes": ["Both edges belong to the majority spin.", "The remaining notes are on the crystal's structure and ground state.", "The magnetic order is undecided, since the lowest states are too close to rank with confidence.", "The gap depends on the order: in r²SCAN+U and on the same k-points, another state, with opposed spins and no net moment, has a gap that is 0.09 eV wider."]}, "run_times": {"this_property": ["HSE06 single point with band energies (28 atoms, 18 k-points, bands at 8 k-points, spin-polarised): 49 s on 16 vCPUs (AMD EPYC)."]}}